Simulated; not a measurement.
{"formula": "FeOCl", "space_group": "Pmmn", "property": "relaxed structure and ground state", "method": {"name": "RPBE", "program": "dft", "in_general": "The crystal is relaxed with density functional theory in a plane-wave PAW code, using RPBE, a GGA functional, with spin. DFT starts from a learned potential's guess (PET-MAD or PET-OMat) where that lies near the starting structure, and from the starting structure too where the guess goes far. A few collinear magnetic orders are tried wherever a moment survives, and the relaxation keeps the starting symmetry unless such an order lowers it. All this is at 0 K, for perfectly ordered crystals, without zero-point energy, spin–orbit coupling, a Hubbard U or long-range dispersion forces."}, "caution": "Some of these results are doubtful; see the notes after them.", "structure": {"origin_choice": 2, "cell": {"a": 3.414, "b": 3.751, "c": 9.526}, "sites": [["Fe", "2a", 0.25, 0.25, 0.0997], ["O", "2b", 0.25, 0.75, 0.0418], ["Cl", "2b", 0.25, 0.75, 0.723]], "relaxed_in": "RPBE", "starting_structure": "a measured one from the Crystallography Open Database", "before_relaxation": {"space_group": "Pmmn", "origin_choice": 2, "cell": {"a": 3.302, "b": 3.78, "c": 7.917}, "sites": [["Fe", "2a", 0.25, 0.25, 0.1157], ["O", "2b", 0.25, 0.75, 0.0483], ["Cl", "2b", 0.25, 0.75, 0.67]]}}, "values": {"volume_Å3_per_atom": 20.34, "density_g_per_cm3": 2.92, "formation_energy_eV_per_atom": -0.986, "band_gap_eV": 0.5, "least_direct_gap_eV": 0.62, "magnetic_order": "antiferromagnetic", "net_spin_moment_μB_per_formula_unit": 0.0, "largest_atomic_spin_moment_μB": 3.52}, "measured": ["Measured at an unlisted temperature: a = 3.302 Å, b = 3.780 Å and c = 7.917 Å (Lind, Acta Crystallographica B 26, 1058, 1970; COD 2106381). The relaxed volume is 23.4% larger. In the measured cell, the relaxed fractional coordinates put every atom within 0.42 Å of its measured place."], "notes_on_the_results": {"notes": ["Relaxed FeOCl: space group Pmmn, 6 atoms in the primitive cell, 20.34 Å³ per atom, 2.92 g/cm³", "Neighbours: Fe has 4 O (2 at 1.96 and 2 at 2.18 Å) and 2 Cl at 2.40 Å [FeO₄Cl₂ octahedron, uneven bonds, angles 80 to 103°]. O has 4 Fe (2 at 1.96 and 2 at 2.18 Å). Cl has 2 Fe at 2.40 Å (91° apart). The shortest Fe–Fe distance is 3.17 Å.", "The strongest bonds, judged by their lengths, form layers, and the shortest contact between those is Cl–Cl at 4.95 Å.", "DFT ends in this structure from a learned potential's guess, which lay near the starting structure.", "Formation energy: −0.986 eV per atom, from ferromagnetic bcc Fe (space group Im-3m), O₂ molecules and Cl₂ molecules.", "Magnetism: antiferromagnetic, with no net moment. Spins are opposed in half of the Fe–Fe pairs at 3.17 Å and in all at 3.41 Å. The spins form alternating (110) layers, 2.5 Å apart. The pairs that O bridges at over 140° are Fe–O–Fe at 3.75 Å (147°), all opposed. The moments within atomic spheres, whose radii are about 0.4 of each atom's shortest bond and so grow with it, are Fe ±3.52 μB.", "This is the lowest state found from 20 collinear starts. On one structure close to the final one, rougher runs with fewer k-points give the states these energies in meV per Fe, by the share of Fe–Fe pairs that are opposed: this order (half at 3.17 Å, all at 3.41 Å, all at 3.75 Å and half at 8.04 Å), −322; half at 3.17 Å, none at 3.41 Å, all at 3.75 Å and half at 8.04 Å, −300; half at 3.17 Å, all at 3.41 Å, none at 3.75 Å and half at 8.04 Å, −144; all at 3.17 Å, none at 3.41 Å, none at 3.75 Å and all at 8.04 Å, −132; parallel, 0. With each relaxed and with the full k-points, this state lies 282 meV per Fe below parallel spins. The list leaves out further states, from −0.2 up. In the list, the states at −132 and 0 are metals.", "This order strains the crystal by up to 0.7%, which is averaged out in the structure above.", "Band gap (RPBE): 0.50 eV, indirect. The least direct gap is 0.62 eV. That is in the zone of the magnetic cell, which is twice as large as the crystal's primitive cell and folds its bands."], "on_the_method": {"caveats": ["Its layers, chains or molecules are all but unbound in this functional, so its volume probably depends on where the relaxation stopped."]}}, "run_times": {"this_calculation": ["RPBE single point, 29 runs: from 5 s (6 atoms, 80 k-points, spin-polarised) to 38 s (12 atoms, 90 k-points, spin-polarised, light settings) on 4 vCPUs, summing to 7.4 min.", "RPBE single point (24 atoms, 54 k-points, spin-polarised, light settings): 10 s on 16 vCPUs (Intel Xeon).", "RPBE relaxation (6 atoms, 336 k-points, spin-polarised, 21 steps): 3.5 min on 4 vCPUs (Intel Xeon).", "RPBE relaxation, 4 runs (spin-polarised): from 8 s (12 atoms, 180 k-points, 2 steps) to 47 s (12 atoms, 96 k-points, 11 steps) on 16 vCPUs, summing to 95 s.", "RPBE single point with band energies, 3 runs (12 atoms, 180 k-points, spin-polarised): from 9 s (bands at 30 k-points) to 42 s (bands at 167 k-points) on 16 vCPUs, summing to 65 s.", "Together these used 89 vCPU-minutes."]}}